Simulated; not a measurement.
{"formula": "Ca2Ag3Zn4", "space_group": "Fmmm", "property": "relaxed structure and formation energy", "method": {"name": "r²SCAN", "program": "dft", "known_error": "On alloys and other crystals with few anions or none in our tests, it missed measured formation enthalpies by 0.05 eV per atom and volumes by 1.5% on average. Its competing phases and elements may have used any of our builds. Put on one zero, their energies agreed within 0.13 meV per atom in nine of ten, but about one magnetic run in fifty ended in another state."}, "notes": ["A learned potential took the relaxation's first steps, and DFT finished it. No distortion of lower symmetry was looked for, except any that an order of spins or orbitals brings, so the crystal may be unstable against one.", "The hull is built from a list of measured and predicted phases of these elements, in the same method. Most of those were relaxed by a learned potential and then loosely by DFT, which in a few left the potential's cell as it was.", "In our tests the cohesive energies of 22 transition metals missed by 0.4 eV per atom on average, and a compound carries its elements' errors in proportion.", "The states at the Fermi level are averaged over about 0.1 eV.", "A label such as Ag1 counts that element's sites, in the structure's order.", "The formation energy is relative to fcc Ca, fcc Ag and hcp Zn.", "Our list of phases has no other structure of this formula, so none was compared."], "values": {"formation_energy_eV_per_atom": -0.166, "energy_above_hull_meV_per_atom": 96, "cohesive_energy_eV_per_atom": 2.24, "band_gap_eV": 0.0, "states_at_fermi_level_per_eV_per_atom": 0.41, "unenhanced_sommerfeld_coefficient_mJ_per_K2_per_mol_of_atoms": 0.98, "density_g_per_cm3": 6.21, "volume_Å3_per_atom": 19.76, "magnetic_order": "none", "dimensions_of_bonding": 3, "is_polar": false, "nearest_neighbours_Å": {"Zn–Zn": 2.63, "Ag–Ag": 2.7, "Ca–Zn": 3.12}, "neighbours": {"Ca": "8 Zn (2 at 3.12, 2 at 3.19 and 4 at 3.23 Å), 6 Ag (2 at 3.28 and 4 at 3.36 Å) and 1 Ca at 3.74 Å", "Ag1": "4 Ag at 2.79 Å, 4 Zn at 2.85 Å and 4 Ca at 3.28 Å [icosahedron]", "Ag2": "4 Ag (2 at 2.70 and 2 at 2.79 Å), 4 Zn at 2.75 Å and 4 Ca at 3.36 Å [icosahedron]", "Zn": "3 Zn (1 at 2.63 and 2 at 3.06 Å), 3 Ag (2 at 2.75 and 1 at 2.85 Å) and 4 Ca (1 at 3.12, 1 at 3.19 and 2 at 3.23 Å)"}, "lowest_mixture_of_other_formulas": [{"formula": "Ca2Ag3Zn", "space_group": "Cm", "share_of_atoms": 0.381, "formation_energy_eV_per_atom": -0.294, "structure_is_from": "OQMD"}, {"formula": "CaAgZn5", "space_group": "Pnma", "share_of_atoms": 0.333, "formation_energy_eV_per_atom": -0.245, "structure_is_by_analogy": true}, {"formula": "CaAg2Zn3", "space_group": "P6/mmm", "share_of_atoms": 0.286, "formation_energy_eV_per_atom": -0.238, "structure_is_from": "Alexandria"}], "energy_above_that_mixture_meV_per_atom": 96}, "structure": {"cell": {"a": 5.402, "b": 9.749, "c": 13.507}, "sites": [["Ca", "8i", 0, 0, 0.3616], ["Ag", "4a", 0, 0, 0], ["Ag", "8e", 0.25, 0.25, 0], ["Zn", "16m", 0, 0.1759, 0.1687]], "relaxed_in": "r²SCAN", "before_relaxation": {"source": "a calculated one from the Alexandria database", "space_group": "Fmmm", "cell": {"a": 5.46, "b": 9.825, "c": 13.697}, "sites": [["Ca", "8i", 0, 0, 0.363], ["Ag", "4a", 0, 0, 0], ["Ag", "8e", 0.25, 0.25, 0], ["Zn", "16m", 0, 0.1716, 0.1699]]}}, "notes_on_the_results": {"notes": ["No lower state came from starting with parallel spins."]}, "run_times": {"relaxation_and_ground_state": ["The learned potential PET-MAD, first guess at the structure, which DFT may not use (9 atoms): 16 s on 4 vCPUs (AMD EPYC).", "r²SCAN single point, 5 runs (9 atoms): from 10 s (240 k-points, light settings) to 51 s (500 k-points) on 4 vCPUs (Intel Xeon), summing to 2.5 min.", "r²SCAN relaxation, 2 runs (9 atoms): 7 s (240 k-points, 5 steps) and 9 s (500 k-points, 4 steps) on 16 vCPUs (AMD EPYC).", "r²SCAN single point with band energies (9 atoms, 240 k-points, bands at 218 k-points): 10 s on 16 vCPUs (AMD EPYC).", "Together these used 18 vCPU-minutes."]}}